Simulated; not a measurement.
{"series": "Ions by the loss of NH2 from V(NH2)ₙ, in the gas", "what_changes": "the number of NH2 ligands, n", "about": "These values are gathered from the members' own records, and the series may have further members that aren't given here. A pair of members is compared in the methods that have both. The methods disagree on it if two put it in opposite orders, each by more than any stated margin, and it's otherwise too close to tell if one is within that margin. Signs are counted likewise. A percentage is null where the mean size is within the margin. Agreement between methods doesn't show that they're right.", "quantities": [{"quantity": "the threshold at 0 K of dissociative attachment, with the electron on what is lost, in eV", "methods_and_checks": ["A threshold is the least energy that an electron has to bring for the parts at rest, with no barrier or resonance calculated, and a negative one means that the step gives out energy. Single points in PySCF, in a triple-zeta basis with diffuse functions (quadruple zeta for CCSD(T)), on ωB97X-D3(BJ) structures, with a shared spin–orbit shift and, unless the value is vertical, zero-point energy. A member may never have been made. Each ion has the lowest form that any start reached. Other isomers weren't searched for, and may lie lower. Thresholds of attachment aren't checked against measurements."], "members": [{"member": "e⁻ + V(NH2) → V + NH2⁻", "note": "The methods disagree on the spin of V: the sextet is lower in PBE0-D3(BJ) and r²SCAN-D4, by up to 0.53 eV. The relaxed V is taken as the quartet in every method.", "ωB97M-V": 2.66, "PBE0-D3(BJ)": 3.25, "r²SCAN-D4": 3.42, "B2GP-PLYP-D3(BJ)": 2.59, "CCSD(T)": 2.64}, {"member": "e⁻ + V(NH2)2 → V(NH2) + NH2⁻", "ωB97M-V": 3.06, "PBE0-D3(BJ)": 3.05, "r²SCAN-D4": 3.09, "B2GP-PLYP-D3(BJ)": 3.12, "CCSD(T)": 3.18}, {"member": "e⁻ + V(NH2)3 → V(NH2)2 + NH2⁻", "ωB97M-V": 2.73, "PBE0-D3(BJ)": 2.81, "r²SCAN-D4": 2.88, "B2GP-PLYP-D3(BJ)": 2.77, "CCSD(T)": 2.85}, {"member": "e⁻ + V(NH2)4 → V(NH2)3 + NH2⁻", "ωB97M-V": 2.49, "PBE0-D3(BJ)": 2.65, "r²SCAN-D4": 2.88, "B2GP-PLYP-D3(BJ)": 2.8, "CCSD(T)": 2.73}], "agreement": {"margin": 0.05, "all methods": {"on_each_member's_sign": {"agree": 4, "disagree": 0}, "on_each_pair's_order": {"agree": 2, "disagree": 3, "too_close_to_tell": 1}}, "PBE0-D3(BJ) against ωB97M-V": {"on_each_member's_sign": {"agree": 4, "disagree": 0}, "on_each_pair's_order": {"agree": 4, "disagree": 2}, "mean_difference": 0.205, "mean_absolute_difference_as_percent_of_the_mean_size": 7.7, "mean_absolute_difference_in_changes_between_members_as_percent_of_their_mean_size": 105.6}, "r²SCAN-D4 against ωB97M-V": {"on_each_member's_sign": {"agree": 4, "disagree": 0}, "on_each_pair's_order": {"agree": 3, "disagree": 2, "too_close_to_tell": 1}, "mean_difference": 0.332, "mean_absolute_difference_as_percent_of_the_mean_size": 12.2, "mean_absolute_difference_in_changes_between_members_as_percent_of_their_mean_size": 136.5}, "B2GP-PLYP-D3(BJ) against ωB97M-V": {"on_each_member's_sign": {"agree": 4, "disagree": 0}, "on_each_pair's_order": {"agree": 4, "disagree": 1, "too_close_to_tell": 1}, "mean_difference": 0.085, "mean_absolute_difference_as_percent_of_the_mean_size": 4.4, "mean_absolute_difference_in_changes_between_members_as_percent_of_their_mean_size": 65.2}, "CCSD(T) against ωB97M-V": {"on_each_member's_sign": {"agree": 4, "disagree": 0}, "on_each_pair's_order": {"agree": 5, "disagree": 1}, "mean_difference": 0.115, "mean_absolute_difference_as_percent_of_the_mean_size": 4.6, "mean_absolute_difference_in_changes_between_members_as_percent_of_their_mean_size": 43.8}}}, {"quantity": "the threshold at 0 K of dissociative ionisation, in eV", "methods_and_checks": ["A threshold is the least energy that an electron has to bring for the parts at rest, with no barrier or resonance calculated, and a negative one means that the step gives out energy. Single points in PySCF, in a triple-zeta basis with diffuse functions (quadruple zeta for CCSD(T)), on ωB97X-D3(BJ) structures, with a shared spin–orbit shift and, unless the value is vertical, zero-point energy. A member may never have been made. Each ion has the lowest form that any start reached. Other isomers weren't searched for, and may lie lower. The check that follows covers only the members that are marked as within it. On 16 measured thresholds of dissociative ionisation (of halomethanes, three hydrides and three carbonyls), ωB97M-V is off by a mean of 0.25 eV (2.1%), which passes the limit of 3% that was set beforehand, as do its trends."], "members": [{"member": "e⁻ + V(NH2) → V⁺ + NH2 + 2 e⁻", "ωB97M-V": 9.95, "PBE0-D3(BJ)": 10.15, "r²SCAN-D4": 10.33, "B2GP-PLYP-D3(BJ)": 9.91, "CCSD(T)": 10.22}, {"member": "e⁻ + V(NH2)2 → V(NH2)⁺ + NH2 + 2 e⁻", "ωB97M-V": 10.21, "PBE0-D3(BJ)": 10.22, "r²SCAN-D4": 10.32, "B2GP-PLYP-D3(BJ)": 10.24, "CCSD(T)": 10.46}, {"member": "e⁻ + V(NH2)3 → V(NH2)2⁺ + NH2 + 2 e⁻", "ωB97M-V": 10.36, "PBE0-D3(BJ)": 10.25, "r²SCAN-D4": 10.14, "B2GP-PLYP-D3(BJ)": 10.29, "CCSD(T)": 10.47}, {"member": "e⁻ + V(NH2)4 → V(NH2)3⁺ + NH2 + 2 e⁻", "ωB97M-V": 10.2, "PBE0-D3(BJ)": 10.09, "r²SCAN-D4": 10.03, "B2GP-PLYP-D3(BJ)": 10.14, "CCSD(T)": 10.24}], "agreement": {"margin": 0.05, "all methods": {"on_each_member's_sign": {"agree": 4, "disagree": 0}, "on_each_pair's_order": {"agree": 1, "disagree": 3, "too_close_to_tell": 2}}, "PBE0-D3(BJ) against ωB97M-V": {"on_each_member's_sign": {"agree": 4, "disagree": 0}, "on_each_pair's_order": {"agree": 3, "disagree": 1, "too_close_to_tell": 2}, "mean_difference": -0.0025, "mean_absolute_difference_as_percent_of_the_mean_size": 1.1, "mean_absolute_difference_in_changes_between_members_as_percent_of_their_mean_size": 84.7}, "r²SCAN-D4 against ωB97M-V": {"on_each_member's_sign": {"agree": 4, "disagree": 0}, "on_each_pair's_order": {"agree": 1, "disagree": 3, "too_close_to_tell": 2}, "mean_difference": 0.025, "mean_absolute_difference_as_percent_of_the_mean_size": 2.2, "mean_absolute_difference_in_changes_between_members_as_percent_of_their_mean_size": 167.7}, "B2GP-PLYP-D3(BJ) against ωB97M-V": {"on_each_member's_sign": {"agree": 4, "disagree": 0}, "on_each_pair's_order": {"agree": 4, "disagree": 0, "too_close_to_tell": 2}, "mean_difference": -0.035, "mean_absolute_difference_as_percent_of_the_mean_size": 0.5, "mean_absolute_difference_in_changes_between_members_as_percent_of_their_mean_size": 25.8}, "CCSD(T) against ωB97M-V": {"on_each_member's_sign": {"agree": 4, "disagree": 0}, "on_each_pair's_order": {"agree": 3, "disagree": 0, "too_close_to_tell": 3}, "mean_difference": 0.168, "mean_absolute_difference_as_percent_of_the_mean_size": 1.6, "mean_absolute_difference_in_changes_between_members_as_percent_of_their_mean_size": 66.9}}}, {"quantity": "the threshold at 0 K of dissociative attachment, with the electron on what remains, in eV", "methods_and_checks": ["A threshold is the least energy that an electron has to bring for the parts at rest, with no barrier or resonance calculated, and a negative one means that the step gives out energy. Single points in PySCF, in a triple-zeta basis with diffuse functions (quadruple zeta for CCSD(T)), on ωB97X-D3(BJ) structures, with a shared spin–orbit shift and, unless the value is vertical, zero-point energy. A member may never have been made. Each ion has the lowest form that any start reached. Other isomers weren't searched for, and may lie lower. Thresholds of attachment aren't checked against measurements."], "members": [{"member": "e⁻ + V(NH2) → V⁻ + NH2", "ωB97M-V": 2.87, "PBE0-D3(BJ)": 2.99, "r²SCAN-D4": 3.05, "B2GP-PLYP-D3(BJ)": 2.91, "CCSD(T)": 2.99}, {"member": "e⁻ + V(NH2)2 → V(NH2)⁻ + NH2", "ωB97M-V": 3.12, "PBE0-D3(BJ)": 3.15, "r²SCAN-D4": 3.25, "B2GP-PLYP-D3(BJ)": 3.19, "CCSD(T)": 3.17}, {"member": "e⁻ + V(NH2)3 → V(NH2)2⁻ + NH2", "note": "The methods disagree on the spin of V(NH2)2⁻: the triplet is lower in ωB97M-V, by up to 0.06 eV. The relaxed V(NH2)2⁻ is taken as the quintet in every method.", "ωB97M-V": 3.17, "PBE0-D3(BJ)": 3.01, "r²SCAN-D4": 3.12, "B2GP-PLYP-D3(BJ)": 3.17, "CCSD(T)": 3.27}, {"member": "e⁻ + V(NH2)4 → V(NH2)3⁻ + NH2", "note": "CCSD(T) is unsure, since its triples move it by 0.78 eV for this value.", "ωB97M-V": 2.65, "PBE0-D3(BJ)": 2.75, "r²SCAN-D4": 3.11, "B2GP-PLYP-D3(BJ)": 2.97, "CCSD(T)": 2.98}], "agreement": {"margin": 0.05, "all methods": {"on_each_member's_sign": {"agree": 4, "disagree": 0}, "on_each_pair's_order": {"agree": 2, "disagree": 2, "too_close_to_tell": 2}}, "PBE0-D3(BJ) against ωB97M-V": {"on_each_member's_sign": {"agree": 4, "disagree": 0}, "on_each_pair's_order": {"agree": 4, "disagree": 0, "too_close_to_tell": 2}, "mean_difference": 0.0225, "mean_absolute_difference_as_percent_of_the_mean_size": 3.5, "mean_absolute_difference_in_changes_between_members_as_percent_of_their_mean_size": 50.3}, "r²SCAN-D4 against ωB97M-V": {"on_each_member's_sign": {"agree": 4, "disagree": 0}, "on_each_pair's_order": {"agree": 3, "disagree": 1, "too_close_to_tell": 2}, "mean_difference": 0.18, "mean_absolute_difference_as_percent_of_the_mean_size": 6.9, "mean_absolute_difference_in_changes_between_members_as_percent_of_their_mean_size": 87.3}, "B2GP-PLYP-D3(BJ) against ωB97M-V": {"on_each_member's_sign": {"agree": 4, "disagree": 0}, "on_each_pair's_order": {"agree": 4, "disagree": 1, "too_close_to_tell": 1}, "mean_difference": 0.108, "mean_absolute_difference_as_percent_of_the_mean_size": 3.6, "mean_absolute_difference_in_changes_between_members_as_percent_of_their_mean_size": 54.7}, "CCSD(T) against ωB97M-V": {"on_each_member's_sign": {"agree": 4, "disagree": 0}, "on_each_pair's_order": {"agree": 4, "disagree": 0, "too_close_to_tell": 2}, "mean_difference": 0.15, "mean_absolute_difference_as_percent_of_the_mean_size": 5.1, "mean_absolute_difference_in_changes_between_members_as_percent_of_their_mean_size": 47.5}}}]}